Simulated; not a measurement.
{"formula": "AgTa2Te4", "space_group": "Pm", "property": "optical response and colour of a metal", "method": {"name": "r²SCAN+rVV10", "program": "dft", "known_error": "In our tests on 21 metals, its reflectance near 633 nm missed the measured one by 4 percentage points in the median, but by 19 to 28 in copper, TiN and AuAl₂, and in an earlier test by 38 in VN."}, "notes": ["The spectrum is that of independent particles, without local fields or spin–orbit coupling. The free electrons' damping isn't calculated, but taken as 0.1 eV. The transitions between bands are smeared by 0.1 eV, and their lifetimes, which would smooth peaks and dips, are left out.", "A reflectance is a flat surface's at normal incidence, and the colour is that of its mirror reflection in daylight. They and ε are means over polarisations. The film is free-standing and has that mean ε, and the sunlight is AM1.5G. The sphere is far smaller than the wavelength, and a value for a range is a mean over photon energy. The dip is the lowest clear local minimum from 390 to 750 nm, and its place is only rough.", "The lowest plasmon is taken as the first energy at which ε₁ rises through zero with an ε₂ under 2, or under 5 if that zero is sharp. The strongest peak of energy loss can lie far higher. Over 8 eV ε₁ often grazes zero, so the plasmon can be many eV wide, and another zero could have counted. Its energy hasn't been tested against measurement."], "values": {"unscreened_plasma_energy_of_free_electrons_eV": 1.99, "least_unscreened_plasma_energy_over_polarisations_eV": 1.47, "polarisation_of_plasmon_and_onset": "in the direction in which the crystal conducts best", "lowest_plasmon_eV": 17.84, "interband_onset_eV": null, "reflectance_percent": {"450 nm": 38, "550 nm": 34, "633 nm": 38, "650 nm": 38}, "permittivity_at_633_nm": {"ε1": 9.5, "ε2": 9.5}, "dip_in_reflectance": {"wavelength_nm": 520, "reflectance_percent": 34}, "interband_ε2": {"0.5 eV": 16, "0.75 eV": 14, "1 eV": 14, "1.25 eV": 11, "1.5 eV": 8.8, "2 eV": 9.6, "3 eV": 11, "5 eV": 13}, "colour_CIELAB": {"L*": 66, "a*": 4, "b*": -2, "C*": 5}, "sunlight_absorbed_by_an_opaque_piece_percent": 61, "daylight_through_a_10_nm_film_percent": 43, "width_of_hyperbolic_range_eV": 0.0, "absorption_of_a_small_sphere_in_water_um2_per_um3": {"400 to 700 nm": 10, "700 to 1350 nm": 5.2}, "mean_interband_ε2_from_800_to_2500_nm": 12}, "structure": {"cell": {"a": 6.666, "b": 3.585, "c": 7.857, "beta": 106.95}, "sites": [["Ag", "1a", 0, 0, 0], ["Ta", "1a", 0.2698, 0, 0.4636], ["Ta", "1b", 0.6233, 0.5, 0.4456], ["Te", "1a", 0.4418, 0, 0.1758], ["Te", "1a", 0.9407, 0, 0.6458], ["Te", "1b", 0.4638, 0.5, 0.7323], ["Te", "1b", 0.948, 0.5, 0.2656]], "relaxed_in": "r²SCAN+rVV10", "starting_structure": "a calculated one, made by putting other elements into a structure from the Materials Project or the Crystallography Open Database and relaxing it with the learned potential PET-OMat"}, "ground_state": {"method": "r²SCAN+rVV10", "program": "dft", "energy_above_hull_meV_per_atom": 24, "magnetic_order": "none"}, "notes_on_the_results": {"notes": ["The free electrons' plasma energy is 1.99 eV (2.7 along b, 1.6 nearly perpendicular to the bc plane and 1.5 at 4° from c). The plasmon is given for light polarised in the direction in which the crystal conducts best. That polarisation's ε₁ first rises through zero at 0.64 eV, but with an ε₂ of 19 that is too damped to count as a plasmon. The lowest zero that is sharp, or has little loss, is the plasmon at 17.84 eV.", "Up to 8 eV, the mean ε₂ of the transitions between bands has a local peak of 13 at 4.9 eV. For light polarised in the direction in which the crystal conducts best, the ε₂ of the transitions between bands is already over 1 at 0.3 eV, the lowest energy that is looked at, so no onset is given. A clear window, in which it stays under 1 just above the plasmon, is looked for only where the plasmon lies under 5 eV.", "At 633 nm, depending on the polarisation, the reflectance runs from 36 to 41%, a contrast of 5 points.", "The absorption of a small sphere of it in water has no strong, clear peak between 0.5 and 5 eV, but rises to 36 μm² per μm³ by 5 eV. The sphere's plasmon needs ε₁ near −3.5 and a small ε₂.", "From 5.00 eV to 5.71 eV, ε₁ is negative for one polarisation and positive for another, and that is the widest of several such stretches. But to count as hyperbolic it has to be larger in size than ε₂ in both, and no such range is 0.05 eV wide. Within that stretch it comes nearest at 5.36 eV, where ε is −2.5 + 12i at 29° from a and 2.4 + 12i at 46° from c."]}, "run_times": {"this_property": ["r²SCAN+rVV10 single point with independent-particle optics (7 atoms, 320 k-points, 115 bands, k·p interpolation between the k-points): 43 s on 16 vCPUs (AMD EPYC)."]}}